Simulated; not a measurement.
{"material": "amorphous Hf₇₂Ta₂₈ oxide", "family": "amorphous high-κ oxides", "design": {"base": "Hf", "second": "Ta", "second_percent": 28, "third": null, "third_percent": 0, "fourth": null, "fourth_percent": 0, "nitrogen": 0}, "nominal_atomic_percent": {"Hf": 22.93, "O": 68.15, "Ta": 8.92}, "method": "One cell of this glass, which learned potentials quenched from the melt and DFT then relaxed. One cell's values scatter about the glass's. Springs kept the hot anions from pairing. So fast a quench leaves more disorder than a real glass has, and the composition may really crystallise or unmix. VASP then calculated the cells in r²SCAN+rVV10 at one k-point, without spin. A cell counts as relaxed if no force is over 0.15 eV/Å. A learned potential proposes how the ions follow a strain or a field, and directions in which it slides are pinned. That can leave one cell's modulus a fifth too high. The moduli are Voigt's averages, an upper bound. Neighbours are counted within 1.32 times the cation's usual distance to its three nearest anions, and their means are over the cations. The mean bond length averages each kind of bond's median. The formation energy is from the elements' crystals and molecules, whose runs had their own cutoff and k-meshes, with no correction. The electrons' responses are plain r²SCAN's. The spectrum is of independent electrons on a finer mesh, with the empty bands raised by HSE06's shift. Tauc's line is fitted where α is 30,000 to 200,000 per cm, and no gap is given where it ends well below the cells' lowest transitions. The index is at 633 nm, from ε∞ in a finite field, with that spectrum's dispersion.", "check_against_measurements": {"summary": "Against measurements on dense films and bulk glasses of oxides and oxynitrides, this method's mean error, and its root-mean-square error in a change, were: density 1% low and 5% (45 cases); Young's modulus 18% low and 21% (29 cases); index 1% high and 3% (34 cases); dielectric constant κ 3% low and 37% (76 cases); Tauc gap 13% low and 23% (31 cases, and 1 with no value). Over amorphous materials of all sorts, they were 1% high and 2% for 50 bond lengths, and 1% high and 13% for 53 coordination numbers. No formation energy or thermal conductivity was compared.", "properties": {"density": {"bar": "met", "least_change_taken_as_resolved": "12%"}, "Young's modulus": {"bar": "missed, with an error in a change of 21% (23% among films), against a bar of 11% and 64% for predicting no change", "least_change_taken_as_resolved": "26%"}, "refractive index": {"bar": "missed, with an error in a change of 4.1% among films, against a bar of 3.5% and 19% for predicting no change", "least_change_taken_as_resolved": "7%"}, "dielectric constant κ": {"bar": "missed, with an error in a change of 37% (45% among films), against a bar of 15% and 90% for predicting no change", "least_change_taken_as_resolved": "57%"}, "Tauc gap": {"bar": "missed, with an error in a change of 23%, against a bar of 9% and 39% for predicting no change", "least_change_taken_as_resolved": "26%"}, "mean bond length": {"bar": "missed, with an error in a change of 2.7% among films, against a bar of 2% and 22% for predicting no change", "least_change_taken_as_resolved": "4%"}, "mean coordination number": {"bar": "missed, with an error in a change of 13% (15% among films), against a bar of 10% and 69% for predicting no change", "least_change_taken_as_resolved": "17%"}}}, "atoms_in_the_cell": {"Hf": 23, "O": 66, "Ta": 8}, "density_g_per_cm3": 9.325, "youngs_modulus_gpa": 150.614, "mean_coordination": 6.387, "mean_bond_length_angstrom": 2.081, "formation_energy_ev_per_atom": -3.541, "static_dielectric_constant": 19.433, "refractive_index": 2.139, "tauc_gap_ev": 4.961, "bulk_modulus_gpa": 115.464, "shear_modulus_gpa": 58.715, "electronic_dielectric_constant": 4.426, "hse06_gap_between_levels_at_gamma_ev": 4.874, "failures": [], "structure_from_the_learned_potential": {"cubic_cell_side_angstrom": 10.628, "positions_angstrom": {"Hf": [[4.184, 0.024, 10.393], [2.275, 1.951, 1.834], [2.224, 5.114, 1.503], [7.538, 7.381, 8.522], [4.803, 1.701, 7.496], [2.545, 8.196, 2.148], [0.401, 10.619, 10.553], [4.477, 7.177, 10.225], [5.984, 2.509, 1.377], [7.115, 6.642, 5.508], [8.73, 9.27, 4.825], [2.97, 2.947, 4.953], [6.828, 4.06, 8.537], [7.542, 4.025, 3.657], [1.251, 10.524, 4.896], [0.353, 7.345, 10.3], [1.26, 2.114, 7.806], [3.791, 3.928, 9.573], [4.283, 8.783, 7.117], [7.426, 5.822, 0.687], [4.08, 6.38, 4.623], [6.06, 0.785, 4.703], [5.944, 8.948, 2.466]], "O": [[0.905, 8.912, 0.911], [1.276, 0.175, 8.638], [5.599, 7.875, 8.468], [8.603, 3.045, 5.47], [3.53, 1.793, 9.099], [2.431, 6.974, 0.353], [4.851, 2.278, 5.413], [2.916, 3.661, 2.951], [5.815, 0.636, 9.14], [8.549, 5.565, 2.399], [8.42, 4.139, 10.131], [9.933, 7.839, 3.959], [0.559, 5.308, 9.794], [8.738, 5.453, 4.842], [2.158, 1.367, 3.856], [6.527, 4.367, 1.878], [4.082, 8.873, 0.982], [1.883, 9.216, 3.674], [6.208, 7.371, 1.014], [2.976, 7.213, 6.245], [6.958, 2.366, 7.411], [0.423, 6.518, 1.671], [5.333, 7.491, 5.849], [7.257, 8.052, 3.977], [10.473, 9.133, 6.137], [8.948, 2.708, 2.935], [6.338, 5.844, 9.6], [3.644, 9.168, 9.055], [6.096, 10.278, 0.804], [5.722, 3.28, 10.156], [2.373, 9.661, 6.524], [6.404, 2.344, 3.418], [2.41, 3.378, 0.358], [0.456, 4.91, 4.219], [7.652, 10.439, 3.254], [4.25, 1.558, 1.382], [2.569, 6.337, 3.117], [7.726, 1.686, 0.903], [7.868, 0.315, 5.83], [9.874, 3.268, 7.637], [1.394, 7.442, 8.348], [4.946, 3.776, 7.832], [3.089, 4.847, 5.731], [0.299, 2.156, 9.784], [1.02, 3.111, 5.794], [2.315, 0.384, 0.505], [2.825, 1.631, 6.612], [10.55, 0.967, 6.585], [4.1, 5.273, 0.531], [5.175, 10.482, 6.502], [8.056, 8.089, 6.608], [8.66, 0.98, 8.754], [3.561, 5.965, 8.719], [8.867, 6.849, 10.184], [9.092, 10.374, 0.727], [7.715, 9.142, 9.384], [0.272, 3.975, 1.495], [5.005, 10.332, 3.566], [10.037, 0.063, 3.952], [0.275, 1.2, 1.712], [7.466, 5.58, 7.306], [10.34, 9.023, 9.254], [0.323, 5.668, 6.864], [2.157, 3.953, 8.139], [4.466, 7.799, 3.239], [5.929, 5.276, 4.484]], "Ta": [[9.101, 0.953, 2.374], [10.297, 3.817, 10.399], [2.218, 5.776, 7.342], [0.888, 9.173, 7.672], [10.117, 6.173, 3.26], [10.151, 4.264, 5.871], [7.483, 0.157, 10.089], [8.758, 1.639, 6.953]]}}, "structure_relaxed_by_dft": {"cubic_cell_side_angstrom": 10.558, "positions_angstrom": {"Hf": [[4.093, 0.098, 10.362], [2.132, 2.063, 1.777], [2.293, 5.16, 1.49], [7.525, 7.335, 8.451], [4.782, 1.695, 7.44], [2.514, 8.255, 2.128], [0.318, 10.535, 10.496], [4.474, 7.218, 10.126], [5.939, 2.432, 1.375], [7.044, 6.574, 5.462], [8.711, 9.156, 4.763], [2.963, 2.952, 4.887], [6.853, 4.022, 8.5], [7.481, 4.0, 3.62], [1.27, 0.008, 4.906], [0.327, 7.288, 10.184], [1.368, 2.059, 7.815], [3.824, 3.986, 9.488], [4.237, 8.718, 7.052], [7.369, 5.79, 0.703], [4.003, 6.336, 4.566], [6.031, 0.738, 4.694], [5.902, 8.903, 2.45]], "O": [[0.824, 8.831, 0.907], [1.354, 0.124, 8.692], [5.57, 7.743, 8.313], [8.54, 2.957, 5.458], [3.43, 1.811, 8.983], [2.437, 6.997, 0.361], [4.847, 2.279, 5.369], [2.989, 3.743, 2.932], [5.731, 0.653, 9.1], [8.542, 5.489, 2.355], [8.406, 4.114, 10.105], [9.896, 7.778, 3.774], [0.563, 5.245, 9.68], [8.698, 5.401, 4.787], [2.081, 1.465, 3.761], [6.482, 4.312, 1.855], [4.096, 8.898, 0.992], [1.926, 9.277, 3.674], [6.203, 7.394, 0.973], [2.928, 7.175, 6.175], [6.95, 2.277, 7.422], [0.362, 6.347, 1.507], [5.267, 7.471, 5.725], [7.225, 7.947, 3.915], [10.427, 8.985, 5.965], [8.909, 2.722, 2.934], [6.319, 5.79, 9.522], [3.702, 9.085, 9.032], [5.995, 10.452, 0.922], [5.7, 3.252, 10.085], [2.346, 9.588, 6.517], [6.38, 2.278, 3.381], [2.406, 3.466, 0.276], [0.474, 4.758, 4.211], [7.559, 10.345, 3.253], [4.121, 1.663, 1.329], [2.33, 6.426, 3.153], [7.756, 1.736, 0.86], [7.851, 0.257, 5.802], [9.821, 3.157, 7.602], [1.36, 7.449, 8.263], [4.971, 3.761, 7.754], [3.027, 4.82, 5.694], [0.329, 2.138, 9.747], [1.004, 2.97, 5.796], [2.23, 0.381, 0.588], [2.823, 1.537, 6.493], [10.549, 0.759, 6.717], [4.143, 5.315, 0.538], [5.167, 10.409, 6.476], [8.018, 8.031, 6.545], [8.651, 0.885, 8.756], [3.533, 5.967, 8.665], [8.816, 6.782, 10.087], [8.951, 10.23, 0.787], [7.475, 9.023, 9.467], [0.436, 3.835, 1.582], [4.92, 10.212, 3.602], [9.972, 0.111, 3.954], [0.198, 1.19, 1.669], [7.471, 5.517, 7.244], [10.154, 8.962, 9.149], [0.282, 5.598, 6.836], [2.189, 3.935, 8.051], [4.421, 7.659, 3.113], [5.86, 5.22, 4.452]], "Ta": [[9.001, 0.949, 2.389], [10.282, 3.779, 10.404], [2.169, 5.768, 7.299], [0.778, 9.188, 7.586], [10.147, 6.075, 3.198], [10.08, 4.183, 5.828], [7.404, 0.169, 10.061], [8.72, 1.569, 6.945]]}}, "run_times": ["melt and quench on the learned potential PET-MAD-S 1.6 (with VASP's single points, to correct its pressure), 3 runs (97 atoms): 5,925 to 6,952 s each on 4 vCPUs (AMD EPYC).", "r²SCAN+rVV10 relaxation in VASP, 6 runs (97 to 104 atoms): 381 to 1,076 s each on 16 vCPUs (AMD EPYC).", "r²SCAN response to a field in VASP, 4 runs (97 to 104 atoms): 1,697 to 2,866 s each on 16 vCPUs (AMD EPYC, Intel Xeon).", "r²SCAN+rVV10 force constants in VASP, 4 runs (97 to 104 atoms): 617 to 959 s each on 16 vCPUs (AMD EPYC).", "r²SCAN+rVV10 elastic constants in VASP, 5 runs (97 to 104 atoms): 757 to 1,112 s each on 16 vCPUs (AMD EPYC, Intel Xeon).", "HSE06 levels in VASP, 4 runs (97 to 104 atoms): 147 to 296 s each on 16 vCPUs (AMD EPYC, Intel Xeon).", "r²SCAN optical spectrum in VASP, 4 runs (97 to 104 atoms): 564 to 1,309 s each on 16 vCPUs (AMD EPYC, Intel Xeon).", "melt and quench on the learned potential PET-MAD-S 1.6, 3 runs (104 atoms): 3,998 to 4,305 s each on 4 vCPUs (Intel Xeon).", "r²SCAN+rVV10 elastic constants in VASP, with no result: 969 s on 16 vCPUs (Intel Xeon)."]}